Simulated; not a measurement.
{"formula": "Tl", "space_group": "Im-3m", "property": "Bader charges", "method": {"name": "r²SCAN, with Bader's analysis of the density", "program": "our DFT code", "known_error": "In our tests on over 100 crystals, our DFT code's and VASP's mean charges of an element differed by 0.01 e in the median, and by about 0.3 e at most, in perchlorates, where our DFT code's match a calculation with all the electrons."}, "notes": ["A Bader charge is not an oxidation state: in a salt it's usually smaller, and in an alloy it also counts how the atoms share the space.", "Our own script averages the atoms' charges, and gives any maximum of the density on a bond between two like atoms of a non-metal or metalloid to those atoms.", "Electrons between the atoms, as in an electride, count as an atom's unless the density has a maximum there.", "The values leave out spin–orbit coupling."], "values": {"mean_charges_e": {"Tl": 0.0}, "mean_basin_volumes_Å3": {"Tl": 30.1}}, "structure": {"cell": {"a": 3.919}, "sites": [["Tl", "2a", 0, 0, 0]], "relaxed_in": "r²SCAN", "starting_structure": "a calculated one from the Materials Project"}, "ground_state": {"method": "r²SCAN", "program": "our DFT code", "energy_above_hull_meV_per_atom": 5, "magnetic_order": "none"}, "notes_on_the_results": {"notes": ["The remaining notes are on the crystal's structure and ground state.", "r²SCAN puts another form of this element lower, and its energy above the hull is measured from that."]}, "run_times": {"this_property": ["Our DFT code, r²SCAN single point with Bader charges (1 atom, 20×20×20 k-mesh): 2 s on 4 vCPUs (AMD EPYC)."]}}